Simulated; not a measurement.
{"formula": "Sc6Zr2Ti", "space_group": "P4_2/mnm", "property": "electric field gradients and quadrupole couplings", "method": {"name": "r²SCAN", "program": "dft", "known_error": "In our tests on 74 crystals, none a known magnet or with a U, 83 quadrupole couplings lay typically 10% from the measured ones, but small ones can be far off, and in four salts with nearly degenerate d orbitals Fe's Mössbauer splittings were mostly 1.6 to 3 times too large."}, "notes": ["The gradients are for atoms at rest. Vzz is the tensor's principal value of largest size. A coupling is the size of eQVzz/h, for the isotope's tabulated quadrupole moment Q (Stone, IAEA, INDC(NDS)-0833, 2021). A site's number counts its element's sites in the structure's order.", "The gradients are those of the magnetic state, whose order, uneven filling of the orbitals or slight distortion can give a site a gradient or an asymmetry that the structure's symmetry forbids. Where it makes a site's atoms differ, the largest is given. An NQR line leaves out the hyperfine field of that order, which would split it.", "The remaining notes are on the crystal's structure and ground state.", "r²SCAN can give a metal moments that are too large, or that the real one lacks, and can choose the wrong order."], "caution": "Some of these results are doubtful; see the notes after them.", "values": {"sites": {"Sc1": {"Vzz_1e21_V_per_m2": 0.97, "asymmetry": 0.02, "Vzz_axis": "at right angles to c", "isotope": "45Sc", "quadrupole_coupling_size_MHz": 5.18, "highest_NQR_line_MHz": 1.11}, "Sc2": {"Vzz_1e21_V_per_m2": -0.49, "asymmetry": 0.55, "Vzz_axis": "at right angles to c", "isotope": "45Sc", "quadrupole_coupling_size_MHz": 2.62, "highest_NQR_line_MHz": 0.543}, "Zr": {"Vzz_1e21_V_per_m2": -2.12, "asymmetry": 0.94, "isotope": "91Zr", "quadrupole_coupling_size_MHz": 9.03, "highest_NQR_line_MHz": 2.41}, "Ti": {"Vzz_1e21_V_per_m2": 1.04, "asymmetry": 0.25, "isotope": "49Ti", "quadrupole_coupling_size_MHz": 6.24, "highest_NQR_line_MHz": 1.33}}}, "structure": {"cell": {"a": 9.7, "c": 4.524}, "sites": [["Sc", "4f", 0.3393, 0.3393, 0], ["Sc", "8i", -0.002, 0.6764, 0], ["Zr", "4g", 0.3411, 0.6589, 0], ["Ti", "2a", 0, 0, 0]], "relaxed_in": "r²SCAN", "starting_structure": "a calculated one from the Alexandria database"}, "ground_state": {"method": "r²SCAN", "program": "dft", "energy_above_hull_meV_per_atom": 88, "magnetic_order": "antiferromagnetic"}, "notes_on_the_results": {"notes": ["At Zr and Ti, a coarser mesh of k-points may change the gradient by up to a quarter, or by 0.04 × 10²¹ V/m² where it is small.", "Where the asymmetry is near 1, Vzz's sign and axis say little."]}, "run_times": {"this_property": ["r²SCAN single point with electric field gradients, 6 runs (18 atoms, spin-polarised): from 3.1 min (275 k-points) to 6.8 min (448 k-points) on 16 vCPUs (Intel Xeon), summing to 31 min."]}}